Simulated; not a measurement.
{"formula": "RhPd5Pt6", "space_group": "Immm", "property": "Bader charges", "method": {"name": "r²SCAN, with Bader's analysis of the density", "program": "our DFT code", "known_error": "In our tests on over 100 crystals, our DFT code's and VASP's mean charges of an element differed by 0.01 e in the median, and by about 0.3 e at most, in perchlorates, where our DFT code's match a calculation with all the electrons."}, "notes": ["A Bader charge is not an oxidation state: in a salt it's usually smaller, and in an alloy it also counts how the atoms share the space.", "Our own script averages the atoms' charges, and gives any maximum of the density on a bond between two like atoms of a non-metal or metalloid to those atoms.", "Electrons between the atoms, as in an electride, count as an atom's unless the density has a maximum there.", "The values leave out spin–orbit coupling.", "The remaining notes are on the crystal's structure and ground state.", "The magnetic orders were compared without spin–orbit coupling, which is strong on Rh, and can change which is lowest.", "r²SCAN can give a metal moments that are too large, or that the real one lacks, and can choose the wrong order."], "values": {"mean_charges_e": {"Rh": 0.3, "Pd": 0.13, "Pt": -0.16}, "mean_basin_volumes_Å3": {"Rh": 13.7, "Pd": 13.9, "Pt": 16.2}}, "structure": {"cell": {"a": 3.896, "b": 7.903, "c": 11.721}, "sites": [["Rh", "2a", 0, 0, 0], ["Pd", "2d", 0.5, 0, 0.5], ["Pd", "4i", 0, 0, 0.3338], ["Pd", "4j", 0.5, 0, 0.1658], ["Pt", "4h", 0, 0.253, 0.5], ["Pt", "8l", 0, 0.2486, 0.1659]], "relaxed_in": "r²SCAN", "starting_structure": "a calculated one from the Alexandria database"}, "ground_state": {"method": "r²SCAN", "program": "our DFT code", "energy_above_hull_meV_per_atom": 9, "magnetic_order": "ferromagnetic"}, "notes_on_the_results": {"notes": ["The remaining notes are on the crystal's structure and ground state.", "Spin–orbit coupling takes the ground state's largest spin moment from 1.22 to 0.84 μB."]}, "run_times": {"this_property": ["Our DFT code, r²SCAN single point with Bader charges (12 atoms, 540 k-points, spin-polarised): 41 s on 16 vCPUs (AMD EPYC)."]}}